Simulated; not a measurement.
{"formula": "RbNaCdCl4", "space_group": "P2_1/m", "property": "refractive index and optical absorption", "method": {"name": "r²SCAN+rVV10 by independent particles, moved to HSE06's gap, without excitons, local fields, phonons or spin–orbit coupling", "program": "dft", "known_error": "In our tests on 54 crystals with direct gaps over 1.2 eV, it missed the refractive index measured below the gap by 3% on average, while Abbe numbers were about a quarter too high, and absorption near the edge was often only half the measured."}, "notes": ["The onsets rest on HSE06's gap, which is too narrow in such halides, and leave out excitons, which lower a real edge and so take back part of that error. In our tests on five, that gap lay from 1.5 eV under the measured edge of absorption to 0.3 above it.", "The remaining notes are on the crystal's structure and ground state.", "The gap of a halide in r²SCAN+rVV10 is typically 25 to 35% too narrow, by our tests."], "structure": {"cell": {"a": 6.907, "b": 6.975, "c": 8.7, "beta": 106.44}, "sites": [["Rb", "2e", 0.228, 0.25, 0.0462], ["Na", "2e", 0.2011, 0.25, 0.5496], ["Cd", "2e", 0.7528, 0.25, 0.6623], ["Cl", "2e", 0.5027, 0.25, 0.4022], ["Cl", "2e", 0.5839, 0.25, 0.8746], ["Cl", "4f", -0.0138, 0.4931, 0.2857]], "relaxed_in": "r²SCAN+rVV10", "starting_structure": "a calculated one from the Alexandria database"}, "values": {"refractive_index_at_long_wavelengths": 1.64, "electronic_permittivity": 2.69, "refractive_index_at_589_nm": 1.66, "refractive_index_at_589_nm_by_polarisation": {"along b": 1.65, "at 25° from c": 1.67, "at 41° from a": 1.68}, "birefringence_at_long_wavelengths": 0.029, "birefringence_at_589_nm": 0.031, "abbe_number": 41, "onset_of_direct_absorption_at_1_per_μm_eV": 5.24, "onset_above_band_gap_eV": 0.07, "onset_of_direct_absorption_at_10_per_μm_eV": 5.86, "direct_absorption_at_589_nm_per_μm": 0, "efficiency_of_an_ideal_solar_cell_0.5_μm_thick_by_direct_absorption_percent": 0.0}, "ground_state": {"method": "r²SCAN+rVV10", "program": "dft", "energy_above_hull_meV_per_atom": 95, "magnetic_order": "none"}, "notes_on_the_results": {"notes": ["Every transition is moved up by 0.82 eV, which makes the least direct gap 5.19 eV, as in HSE06. That is also its band gap, to within 0.02 eV.", "The transition across r²SCAN+rVV10's least direct gap, at Γ, is allowed: its Kane energy 2|p|²/m is 1.84 eV, as a mean over polarisations.", "Some polarisation reaches 1 per μm at 5.19 eV, and at 5.63 eV all of them do, a spread of 0.43 eV. The first polarisation lies along b and the last at 36° from c, 90° apart.", "Up to 12 eV, the mean ε₂, smoothed by 0.1 eV, has peaks of 1.9 at 6.9 eV, 3.7 at 9.0 eV and 3.6 at 10.2 eV."]}, "run_times": {"this_property": ["HSE06 single point with band energies (14 atoms, 18 k-points, bands at 6 k-points): 40 s on 16 vCPUs (Intel Xeon).", "r²SCAN+rVV10 single point with independent-particle optics (14 atoms, 48 k-points, 24-point k-mesh for the optics, 138 bands, k·p interpolation between the k-points): 95 s on 4 vCPUs (Intel Xeon).", "r²SCAN+rVV10 single point with independent-particle optics (14 atoms, 48 k-points, 1 k-point for the optics, 35 empty bands): 48 s on 4 vCPUs (Intel Xeon).", "Together these used 20 vCPU-minutes."]}}